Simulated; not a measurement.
{"formula": "ZnAm6Si2S14", "space_group": "P3", "property": "orbital make-up of the electronic states", "method": {"name": "r²SCAN, with Löwdin's projections of the states", "program": "our DFT code", "known_error": "In our tests on 61 crystals, our DFT code and VASP agreed within 0.05 eV on a centre and 1 point on a share nine times in ten, but another choice of orbitals often changes a share by 10 to 60% of itself, and typically moves a centre by 0.1 eV, or by 0.3 for an early metal's d and 0.7 for a metal's p."}, "notes": ["Our DFT code projects the states on free atoms' orbitals, made orthogonal by Löwdin's method, and our own script averages over energy, so counts and shares are approximate.", "A shell's centre is the mean energy of the middle 80% of its filled states, over all its element's atoms, and its marks are the means around their 10% and 90% points. Its count includes its share of the bonds, so a formally empty shell has one too.", "In our tests against measurement (in arXiv:1505.05245 and arXiv:2007.11150), r²SCAN put the d states of Zn and Cd 1.6 to 3.2 eV too high.", "Energies are from the Fermi level, and states are counted down to −12 eV, or −17 for Zn 3d, Am 6d, Si 3p and S 3p. A shell may have gaps between its marks, so its centre is a mean and needn't be a level. Weight in a distant band can pull a mark far out, and the centre too.", "In reality the 5f states of Am are much changed by spin–orbit coupling and by correlation, which are left out, so their figures are only a rough guide.", "Densities of states are of both spins, and are converged to about 5%, except beside narrow peaks and in dips. Those at the Fermi level are averaged over about 0.1 eV, so beside a steep edge they take in its tail.", "The rest of the states lies in shells that aren't named, such as most elements' outer s, or in no orbital, as between the atoms. Most metals' empty p shells aren't projected on, so their neighbours' counts and shares take in part of that weight.", "The d shell of Am is wide enough to take in part of the neighbours' states, so its weight in the filled states and at the Fermi level can be too high.", "The remaining notes are on the crystal's structure and ground state.", "Nearly all the compounds of Am from which the hull is built are copies of like elements' compounds, so a missing competing phase is likelier than usual.", "A partly filled 5f shell has several states in r²SCAN, and a calculation can end in one that is up to 0.1 eV per atom above the lowest, with another gap and another ranking of the magnetic orders. In our tests against measurement, r²SCAN bound trivalent americium too weakly, by about 0.8 eV for each Am atom, and tetravalent by 0.4. So it can make americium divalent where it really isn't.", "The ground state's moments on americium are the spins alone, without the orbital moments that spin–orbit coupling brings. In trivalent americium, the usual kind, the orbital moment cancels the spin, so americium may really have no moment.", "r²SCAN puts the filled 5f levels of americium too high and the empty ones too low, which can close a gap, and then makes its magnetic order unreliable.", "r²SCAN can give a metal moments that are too large, or that the real one lacks, and can choose the wrong order."], "caution": "The crystal's structure or ground state is in some doubt; see the notes after the results.", "structure": {"cell": {"a": 10.059, "c": 5.705}, "sites": [["Zn", "1a", 0, 0, 0.0134], ["Am", "3d", 0.1213, 0.3543, 0.2633], ["Am", "3d", 0.3551, 0.2311, 0.7619], ["Si", "1b", "1/3", "2/3", 0.68], ["Si", "1c", "2/3", "1/3", 0.1759], ["S", "1b", "1/3", "2/3", 0.0453], ["S", "1c", "2/3", "1/3", 0.5411], ["S", "3d", 0.0853, 0.2441, 0.7867], ["S", "3d", 0.1111, 0.5891, 0.5344], ["S", "3d", 0.2454, 0.1619, 0.267], ["S", "3d", 0.5242, 0.1108, 0.0304]], "relaxed_in": "r²SCAN", "starting_structure": "a guess, made by putting other elements into another crystal's structure, with its cell estimated from like compounds, by learned potentials and a fit to DFT's volumes"}, "values": {"filled_shells": {"Zn 3d": {"electrons_per_atom": 10.0, "centre_eV": -6.7, "lower_mark_eV": -6.8, "upper_mark_eV": -6.4}, "Am 6d": {"electrons_per_atom": 1.9, "centre_eV": null, "lower_mark_eV": null, "upper_mark_eV": -1.4}, "Am 5f": {"electrons_per_atom": 6.4, "centre_eV": -0.8, "lower_mark_eV": -1.8, "upper_mark_eV": -0.3}, "Si 3p": {"electrons_per_atom": 2.1, "centre_eV": null, "lower_mark_eV": null, "upper_mark_eV": -3.2}, "S 3p": {"electrons_per_atom": 4.6, "centre_eV": -2.7, "lower_mark_eV": -5.0, "upper_mark_eV": -1.1}}, "states_at_the_fermi_level_per_eV_per_atom": 0.43, "mean_states_per_eV_per_atom_in_ranges_from_the_fermi_level": {"−1.5 to 0 eV": 1.35, "−0.3 to 0 eV": 0.81, "0 to 0.3 eV": 0.56, "0 to 1.5 eV": 0.17}, "shares_at_the_fermi_level_percent": {"Am 5f": 69, "S 3p": 25, "Am 6d": 3, "the rest": 2}, "states_at_the_fermi_level_per_eV_per_atom_of_its_element": {"Zn 3d": 0.018, "Am 6d": 0.053, "Am 5f": 1.14, "Si 3p": 0.007, "S 3p": 0.18}}, "ground_state": {"method": "r²SCAN", "program": "our DFT code", "energy_above_hull_meV_per_atom": 15, "magnetic_order": "ferromagnetic"}, "notes_on_the_results": {"notes": ["Part of Am 6d lies far down, among the s bands, which pull its lower mark down to −12.7 eV, and can pull its centre too, which comes out at −4.98 eV, so neither is given as a value.", "Part of Si 3p lies far down, among the s bands, which pull its lower mark down to −12.9 eV, and can pull its centre too, which comes out at −7.17 eV, so neither is given as a value.", "Within 1.5 eV of the Fermi level the density of states, per eV and atom and averaged over about 0.1 eV, is highest (1.91) at −0.55 eV. It stays above half of that from −1.33 to −0.23 eV. Within 1.5 eV of the Fermi level it is lowest (0.000) at +1.25 eV.", "The remaining notes are on the crystal's structure and ground state.", "Spin–orbit coupling takes the ground state's density of states at the Fermi level from 0.43 to 0.69 per eV per atom. So large a change may come from a sharp peak, and is then unreliable."]}, "run_times": {"this_property": ["Our DFT code, r²SCAN single point with density of states (23 atoms, 96 k-points, 768-point k-mesh for the density of states, spin-polarised): 13 min on 16 vCPUs (Intel Xeon)."]}}